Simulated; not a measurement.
{"formula": "KSi2P3", "space_group": "C2/c", "property": "relaxed structure and ground state", "method": {"name": "PBEsol", "program": "dft", "in_general": "The crystal is relaxed with density functional theory in a plane-wave PAW code, using PBEsol, a GGA functional, with spin. DFT starts from a learned potential's guess (PET-MAD or PET-OMat) where that lies near the starting structure, and from the starting structure too where the guess goes far. A few collinear magnetic orders are tried wherever a moment survives, and the relaxation keeps the starting symmetry unless such an order lowers it. All this is at 0 K, for perfectly ordered crystals, without zero-point energy, spin–orbit coupling, a Hubbard U or long-range dispersion forces."}, "values": {"volume_Å3_per_atom": 22.22, "density_g_per_cm3": 2.34, "formation_energy_eV_per_atom": -0.363, "band_gap_eV": 0.92, "least_direct_gap_eV": 1.02, "magnetic_order": "none"}, "structure": {"cell": {"a": 10.105, "b": 10.103, "c": 21.049, "beta": 96.88}, "sites": [["K", "8f", 0.0789, 0.1876, 0.0668], ["K", "8f", 0.1707, 0.4372, 0.4331], ["Si", "4e", 0, 0.0615, 0.25], ["Si", "4e", 0, 0.5637, 0.25], ["Si", "8f", 0.0309, 0.1875, 0.8734], ["Si", "8f", 0.2191, 0.4375, 0.6268], ["Si", "8f", 0.2489, 0.1874, 0.75], ["P", "8f", 0.0783, 0.3126, 0.5632], ["P", "8f", 0.0992, 0.4283, 0.1838], ["P", "8f", 0.1176, 0.0531, 0.6833], ["P", "8f", 0.1325, 0.1967, 0.3163], ["P", "8f", 0.1511, 0.3218, 0.8167], ["P", "8f", 0.1719, 0.0625, 0.9368]], "relaxed_in": "PBEsol", "starting_structure": "a measured one from the Crystallography Open Database", "before_relaxation": {"space_group": "C2/c", "cell": {"a": 10.133, "b": 10.138, "c": 21.118, "beta": 96.88}, "sites": [["K", "8f", 0.079, 0.1879, 0.067], ["K", "8f", 0.1706, 0.4373, 0.433], ["Si", "4e", 0, 0.061, 0.25], ["Si", "4e", 0, 0.564, 0.25], ["Si", "8f", 0.031, 0.1875, 0.8736], ["Si", "8f", 0.2192, 0.4375, 0.6266], ["Si", "8f", 0.2484, 0.1877, 0.75], ["P", "8f", 0.0787, 0.3125, 0.5639], ["P", "8f", 0.1013, 0.4301, 0.1847], ["P", "8f", 0.1156, 0.0556, 0.6838], ["P", "8f", 0.134, 0.1953, 0.3153], ["P", "8f", 0.1488, 0.3195, 0.8164], ["P", "8f", 0.1718, 0.0623, 0.9361]]}}, "measured": ["Measured at an unlisted temperature: a = 10.133 Å, b = 10.138 Å, c = 21.118 Å and β = 96.88° (Feng et al., Journal of Solid State Chemistry, 2013; COD 1562574). The relaxed volume is 0.9% smaller. In the measured cell, the relaxed fractional coordinates put every atom within 0.04 Å of its measured place."], "notes_on_the_results": {"notes": ["Relaxed KSi₂P₃: space group C2/c, 48 atoms in the primitive cell, 22.22 Å³ per atom, 2.34 g/cm³", "Neighbours: K1 and K2 have 8 P at 3.25 to 3.57 Å and 2 K at 3.57 to 3.58 Å. Si1, Si2 and Si5 have 4 P at 2.26 to 2.27 Å [SiP₄ tetrahedron, angles 104 to 119°]. Si3 and Si4 have 4 P at 2.23 to 2.26 Å [SiP₄ tetrahedron, angles 107 to 117°]. P1 and P6 have 2 Si at 2.23 Å (107° apart) and 4 K at 3.25 to 3.57 Å. P2, P3, P4 and P5 have 3 Si at 2.25 to 2.27 Å and 2 K at 3.44 to 3.45 Å. The shortest Si–Si distance is 3.56 Å.", "Formation energy: −0.363 eV per atom, from bcc K (space group Im-3m), Si (space group Fd-3m) and black P (space group Cmce; measured enthalpies usually start from red P or else from white P, which lies higher).", "Magnetism: no moments survive from a start with parallel spins.", "Band gap (PBEsol): 0.92 eV, indirect, from a point near k = (0.29, 0.26, 0.32) to Γ. At their nearest, the two edges' k-points lie 0.27 Å⁻¹ apart. The least direct gap is 1.02 eV, at Γ. Here k is in the reciprocal axes of the conventional cell."]}, "run_times": {"this_calculation": ["The learned potential PET-MAD, first guess at the structure, which DFT may not use (48 atoms): 13 s on 4 vCPUs (AMD EPYC).", "PBEsol single point, 2 runs (48 atoms): 14 s (15 k-points, spin-polarised) and 33 s (48 k-points) on 16 vCPUs.", "PBEsol relaxation (48 atoms, 18 k-points, 6 steps): 16 s on 16 vCPUs (AMD EPYC).", "PBEsol single point with band energies, 3 runs (48 atoms, 24 k-points): from 20 s (bands at 15 k-points) to 30 s (bands at 48 k-points) on 16 vCPUs, summing to 79 s.", "Together these used 39 vCPU-minutes."]}}